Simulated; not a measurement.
{"formula": "Ag2Al2SeS3", "space_group": "C2", "property": "point defect", "of": {"defect": "V on Al's site"}, "method": {"name": "r²SCAN supercell at one k-point, searched from several starting structures in PBEsol, corrected for its size, and set against HSE06's band edges", "program": "VASP 6.6.1, with our DFT code for the band edges and the permittivity, and pydefect 0.10.1 for the correction", "known_error": "Twenty-nine levels of Ti to Cu, nearly all in tetrahedral semiconductors, were 0.2 eV from measured ones on average, but both in gaps of over 3.5 eV were 0.8 too high; formation energies were 0.5 eV off for Schottky and Frenkel pairs, nearly all in halides, and a like calculation of neutral oxygen vacancies was 0.8 eV off."}, "notes": ["Charges from +2 to −2 were calculated, in a supercell of 48 atoms whose images lie 10.5 Å apart. There, at one mean-value k-point, away from Γ, VASP relaxed 25 defect structures with PBEsol, and then, with r²SCAN, the best at each charge that the defect held. A relaxation stops, often at its first step in the second functional, once it is predicted to gain under 4 meV more in the first or 8 meV in the second, and that gain is counted. One that runs out of steps may have up to 50 meV left. The size correction (after Kumagai and Oba) uses a static permittivity of 7.7 to 8.0 by axis.", "The remaining notes are on the crystal's structure and ground state.", "r²SCAN puts Cu's and Ag's filled d levels too high, so such a compound's gap is typically 0.6 to 1.1 eV too narrow, and can close."], "caution": "Some of these results are doubtful; see the notes after them.", "structure": {"cell": {"a": 11.923, "b": 5.751, "c": 5.847, "beta": 118.53}, "sites": [["Ag", "4c", 0.1339, 0, 0.871], ["Al", "4c", 0.127, 0.5177, 0.3822], ["Se", "2a", 0, 0.2957, 0], ["S", "2b", 0, 0.7198, 0.5], ["S", "4c", 0.2508, 0.267, 0.7026]], "relaxed_in": "r²SCAN", "starting_structure": "a calculated one from the Open Quantum Materials Database"}, "values": {"host_band_gap_eV": 2.91, "stable_charges": [2, 1, 0, -1], "transition_levels": [{"charges": "+2/+1", "above_valence_band_eV": 0.18, "below_conduction_band_eV": 2.73}, {"charges": "+1/0", "above_valence_band_eV": 0.89, "below_conduction_band_eV": 2.03}, {"charges": "0/-1", "above_valence_band_eV": 2.58, "below_conduction_band_eV": 0.34}], "formation_energy_with_fermi_level_at_valence_band_top_eV": {"+2": -0.36, "+1": -0.18, "0": 0.71, "-1": 3.28}, "formation_energy_with_fermi_level_in_mid_gap_eV": 0.71, "growth_for_these_energies": {"favours_the_defect": "most", "chemical_potentials_from_elements_at_0_K_eV": {"V": -2.54, "Al": -2.7}, "in_equilibrium_with": ["solid AgAlS₂ from the Materials Project", "solid AgSe₂ (structure by analogy)", "solid V₃S₄ from the Materials Project", "solid Ag₉AlSe₆ from the Materials Project"]}, "unpaired_electrons": {"+2": 0, "+1": 1, "0": 2, "-1": 3}, "capture_of_a_carrier": {"charge_before": 1, "captures": "electron", "zero_phonon_line_eV": 2.03, "relaxation_energy_eV": 0.22, "mean_phonon_energy_meV": 43, "huang_rhys_factor": 5.2, "classical_barrier_to_nonradiative_capture_eV": 3.66, "emission_peak_if_radiative_eV": 1.8, "emission_width_at_300_K_eV": 0.28}}, "ground_state": {"method": "r²SCAN", "program": "our DFT code", "energy_above_hull_meV_per_atom": 3, "magnetic_order": "none"}, "notes_on_the_results": {"notes": ["Aligned by the mean electrostatic potential, HSE06's valence-band top lies 0.52 eV below r²SCAN's, and its conduction-band bottom 0.11 eV above r²SCAN's, whose gap is 2.29 eV with the supercell's settings. Unless it is said below, a deep level stays put while those edges move, so its depth changes by that edge's shift.", "At a charge of +2, it has 3 S at 2.21 Å and 1 Se at 2.33 Å, where Al had 3 S at 2.26 Å and 1 Se at 2.38 Å. At a charge of +1, with one unpaired electron and 78% of the atoms' spin on one V, it has 3 S at 2.26 Å and 1 Se at 2.38 Å, where Al had 3 S at 2.26 Å and 1 Se at 2.38 Å. At a charge of 0, with two unpaired electrons and 92% of the atoms' spin on one V, it has 3 S at 2.32 Å and 1 Se at 2.45 Å, where Al had 3 S at 2.26 Å and 1 Se at 2.38 Å. At a charge of −1, with three unpaired electrons and 94% of the atoms' spin on one V, it has 3 S at 2.40 Å and 1 Se at 2.53 Å, where Al had 3 S at 2.26 Å and 1 Se at 2.38 Å.", "These energies put the crystal 3 meV per atom above its competing phases of other formulas, which is within the functional's error, so it is taken as level with them, which narrows the chemical potentials' range or fixes them.", "At a charge of +1 the defect can capture an electron from the conduction-band bottom, which frees 2.03 eV. The atoms then move, by 1.6 amu^½ Å in mass-weighted distance, and give 0.22 eV to phonons, so the emission peaks at 1.80 eV. Of that relaxation, 0.10 eV is the correction for the cell's size, mostly for the ions' polarisation beyond it. The motion and its forces are only those within the cell. By the forces that set off that motion, the phonons' mean energy is 43 meV, and so the Huang–Rhys factor is 5.2. That makes the band 0.23 eV wide at half its height in the cold, and 0.28 eV at 300 K. The two states' parabolas cross 3.7 eV up, which is the classical barrier to capture without light. Any error in HSE06's gap passes into these energies. Stiff modes rule the phonons' mean energy, so the Huang–Rhys factor is a lower bound. This isn't the light of a transition within V's own d or f shells, which wasn't calculated. In our tests in GaN, this method's emission peaks were 0.15 to 0.9 eV too low.", "Where V has a partly filled d or f shell, its levels are less sure, since r²SCAN misplaces such a shell. That near the valence-band top, and at so high a charge, (+2/+1) may not lie in the gap at all, given the error of the correction for the cell's size.", "With the Fermi level at the valence-band top, the formation energy is 7.25 eV at a charge of −2. By these runs that charge is never stable, and in a larger cell the defect may not keep it.", "With the Fermi level less than 0.18 eV above the valence-band top its energy is below zero, so it would form until it had pushed the Fermi level back.", "The level (+2/+1) lies inside r²SCAN's own valence band, and would leave the gap if it moved with that edge to HSE06's. Only the nearest neighbours are listed, so longer bonds may be left out. HSE06 often makes so wide a gap too narrow, by a few tenths of an eV or, in the widest, by over 2 eV, so levels may lie further from one edge or both than is given, and one just inside the true gap may be missed. The edges' error also passes into the formation energies of charged states, and of those with a shallow or localised carrier."]}, "run_times": {"this_property": ["Our DFT code, r²SCAN single point (8 atoms, 60 k-points): 9 s on 4 vCPUs (AMD EPYC).", "Our DFT code, HSE06 single point with band energies (8 atoms, 60 k-points, bands at 3 k-points): 57 s on 16 vCPUs (AMD EPYC).", "Our DFT code, r²SCAN single point with band energies (8 atoms, 5×5×5 k-mesh, bands at 4 k-points): 13 s on 4 vCPUs (AMD EPYC).", "Our DFT code, r²SCAN DFPT Γ-point phonons, permittivity and Born charges with their ground state (8 atoms, 96 k-points, further k-points of its own for the field's response): 37 s on 16 vCPUs (AMD EPYC).", "pydefect, finite-size charge corrections, 23 runs: 2 s each on 4 vCPUs, summing to 46 s.", "Its runs, timed or not, include those on the perfect crystal, and any on an element, but not those behind its hull of competing phases."]}}